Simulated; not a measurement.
{"formula": "CsTl2TiBr6", "space_group": "C2/m", "property": "refractive index and optical absorption", "method": {"name": "r²SCAN+U+rVV10 by independent particles, moved to HSE06's gap, without excitons, local fields, phonons or spin–orbit coupling", "program": "dft", "known_error": "We have no test on magnets, and in our tests on 54 other crystals with direct gaps over 1.2 eV, it missed the refractive index measured below the gap by 3% on average."}, "notes": ["In a magnet one shift for all transitions is crude, and those within an ion's own shell, which colour many such crystals, are missing. If p, d or f levels of Tl form a band edge, spin–orbit coupling mixes them, which can brighten a weak or forbidden transition, though not one that parity forbids, and can shrink the spread between polarisations.", "The onsets share the error of HSE06's gap. In our tests on 44 magnetic insulators of 3d metals, HSE06 missed the measured gap, mostly an edge of absorption, by 0.7 eV on average, and was usually too wide.", "The remaining notes are on the crystal's structure and ground state.", "In our tests on five chlorides and bromides, the gap in r²SCAN with a U was up to 1.5 eV too narrow.", "r²SCAN+U+rVV10 can choose the wrong magnetic order, or give one to a crystal that really has none.", "A U can give moments to a compound with one d electron that really has none, as it does the metal SrVO₃, and VO₂, whose ions really pair.", "With a U, an order of the d orbitals can distort a crystal far more than it really does."], "caution": "The crystal's structure or ground state is in some doubt; see the notes after the results.", "values": {"refractive_index_at_long_wavelengths": 1.94, "electronic_permittivity": 3.77, "refractive_index_at_589_nm": 2.01, "refractive_index_at_589_nm_by_polarisation": {"at 29° from c": 1.99, "along b": 2.0, "at 52° from a": 2.04}, "birefringence_at_long_wavelengths": 0.04, "birefringence_at_589_nm": 0.054, "abbe_number": null, "onset_of_direct_absorption_at_1_per_μm_eV": 3.72, "onset_above_band_gap_eV": 1.08, "onset_of_direct_absorption_at_10_per_μm_eV": 3.85, "direct_absorption_at_589_nm_per_μm": 0, "efficiency_of_an_ideal_solar_cell_0.5_μm_thick_by_direct_absorption_percent": 1.2}, "structure": {"cell": {"a": 12.485, "b": 7.473, "c": 8.42, "beta": 113.34}, "sites": [["Cs", "2a", 0, 0, 0], ["Tl", "4i", 0.2103, 0, 0.694], ["Ti", "2d", 0, 0.5, 0.5], ["Br", "4i", 0.3173, 0, 0.2131], ["Br", "8j", 0.0908, 0.256, 0.3717]], "relaxed_in": "r²SCAN+U+rVV10 (U = 1.4 eV on Ti)", "starting_structure": "a calculated one from the Alexandria database"}, "ground_state": {"method": "r²SCAN+U+rVV10", "program": "dft", "energy_above_hull_meV_per_atom": 64, "magnetic_order": "antiferromagnetic", "kind_of_order_is_decided_in_this_method": false}, "notes_on_the_results": {"notes": ["Every transition is moved up by 0.86 eV, which makes the least direct gap 2.72 eV, as in HSE06. The band gap in HSE06 is 2.64 eV, and without phonons nothing is absorbed between the two.", "The transition across r²SCAN+U+rVV10's least direct gap is forbidden or nearly so: its Kane energy 2|p|²/m is under 0.01 eV. The first transition at that point whose mean Kane energy is 1 eV or more lies 2.63 eV higher.", "Direct absorption that is under 1 per μm, but can still matter in a thick piece, begins at the least direct gap of 2.72 eV.", "Some polarisation reaches 1 per μm at 3.46 eV, and at 3.78 eV all of them do, a spread of 0.32 eV. The first polarisation lies nearly perpendicular to the ab plane and the last at 11° from c, 31° apart. In between, the strongest absorption falls back to 0.22 per μm, at 3.67 eV.", "Up to 10 eV, the mean ε₂, smoothed by 0.1 eV, has peaks of 1.3 at 3.9 eV, 2.3 at 4.6 eV and 5.6 at 6.9 eV.", "The mean index rises by 0.0576 from 656 to 486 nm, for an Abbe number of 17.6, which doesn't count, since the crystal absorbs at or near those wavelengths.", "Sunlight (AM1.5G) offers 4.6 mA/cm² above the band gap of 2.64 eV, of which a film 500 nm thick on a mirror, with no reflection at its front, absorbs 0.6 by direct transitions. With only the radiative loss of a perfect absorber with that gap, a film's efficiency would be 1.2%.", "The remaining notes are on the crystal's structure and ground state.", "The crystal's relaxation began in space group R3 with 10 atoms in the primitive cell, and didn't keep that symmetry, though it ended within 0.03 Å of some that it had lacked.", "The magnetic order is undecided, since the lowest states are too close to rank with confidence."]}, "run_times": {"this_property": ["HSE06 single point with band energies (20 atoms, 12 k-points, bands at 7 k-points, spin-polarised): 66 s on 32 vCPUs (Intel Xeon).", "r²SCAN+U+rVV10 single point with independent-particle optics (20 atoms, 60 k-points, 221 bands, k·p interpolation between the k-points, spin-polarised): 3.2 min on 16 vCPUs (Intel Xeon).", "r²SCAN+U+rVV10 single point with independent-particle optics (20 atoms, 60 k-points, 1 k-point for the optics, 51 empty bands, spin-polarised): 2.2 min on 16 vCPUs (Intel Xeon).", "Together these used 2.0 vCPU-hours."]}}